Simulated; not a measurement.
{"fragment": "CH3C(O)2CC(CH2)O", "formula": "C5H5O3", "face": "Rh(211)", "about": "Part of a network of reactions for the thermal atomic layer deposition of Rh on itself. The slab was cut from the crystal at rev-vdW-DF2's lattice (a = 3.811 Å), and is 8.4 Å thick, with its lowest 50% of atoms held. It has (111) terraces three atoms wide, between (100) steps. In rev-vdW-DF2's tests of this slab with Cl, CO and an adatom, a finer k-mesh than the energies' moved an energy of adsorption by up to 0.02 eV (1.3%), a wider cell (where the site was the same) by 0.006 eV (0.4%), and more held layers by 0.03 eV (1.7%), where the percentages are of those energies' mean size. The clean slab has no moment in rev-vdW-DF2, but r²SCAN+rVV10 has a magnetic state that is 2 meV an atom lower, which isn't used.", "method": "Plane-wave PAW DFT. rev-vdW-DF2 made the structures and vibrations, from starts that learned potentials proposed, and r²SCAN+rVV10, optB88-vdW and RPBE are single points on those structures. optB88-vdW is close kin to rev-vdW-DF2, so their agreement shows little, and RPBE has no dispersion, so it binds large fragments too weakly. A star marks what is adsorbed. Each fragment is alone in its cell on a clean face, where a film that grows is crowded and rough. Energies are electronic, with no zero-point energy unless they say so. The slab is Rh72, with its lowest 36 atoms held, in a cell of 1.07 nm² by 25 Å, with a dipole correction. Its k-mesh is 2×2 shifted for structures and 3×3 for energies, which are extrapolated from a Gaussian smearing of 0.2 eV. Each energy had a search for lower electronic states. rev-vdW-DF2's also tested for a magnet, and the other methods have spin only where it found one. Free molecules and solids were relaxed in rev-vdW-DF2 too, in cells and meshes of their own, and each method has one cutoff for them and the slab. Atoms count as bonded within 1.22 times the sum of their covalent radii plus 0.1 Å, and hollows of different stacking aren't told apart. Wavenumbers are with the slab held still, so by the reduced mass the stretch of a bond to one of its atoms is too low, by up to about half where that atom is much the lighter.", "search": "The learned potential PET-MAD relaxed 112 starts, which were made by docking it at random sites. It then tried 96 changes to the lowest. Another learned potential relaxed 144 more starts. DFT relaxed 4 of the proposed structures.", "known_errors": ["Against 9 binding energies of H, O and small molecules on Ru, Rh and Ir, derived from measurements, the mean absolute error was 0.33 eV (29% of the mean size) in rev-vdW-DF2, 0.49 (43%) in r²SCAN+rVV10, 0.33 (29%) in optB88-vdW and 0.29 (25%) in RPBE. In rev-vdW-DF2, all of them were too strong. RPBE's error is mostly that of NH₃ and two alkanes, which it binds too weakly or not at all. In rev-vdW-DF2, 7 differences between them of over 0.2 eV (0.61 on average) were 25% off, and 100% had the right sign. So rev-vdW-DF2 missed our pass mark (0.2 eV and 25%, with differences under 50% off and 85% right in sign). Trends between faces are barely tested. No measured case had a halogen, a precursor or a large ligand, or was on Mo or a compound.", "A random 75 early fragments were searched again, about three times as hard and from another seed. In rev-vdW-DF2 that found a state over 0.1 eV lower (3% of a mean formation energy) in 6 of them, by at most 0.8 eV. The larger ones among them had had about 50 to 65 starts on PET-MAD, where later ones have 112."], "first_starts_that_became_something_else_on_PET-MAD": {"CH3C(O)CC(CH2)O* + O*": 17, "CH3C(O)C(O)C(CH2)O*": 11, "cyclo[C(C(CH2)(O))C(CH3)(O)O]*": 4, "CH3C(O)O* + CH2C(C)O*": 3, "others": 6}, "formation_energy_eV": {"reaction": "5 CH4(g) + 3 H2O(g) → CH3C(O)2CC(CH2)O* + 10.5 H2(g)", "rev-vdW-DF2": 5.18, "r²SCAN+rVV10": 5.49, "optB88-vdW": 5.06, "RPBE": 8.36, "range": "3.30 eV, 55% of their mean size (0.43 eV without RPBE)", "signs": "agree"}, "in_rev-vdW-DF2": {"bonded": "C to 1 Rh; O to 1 Rh (×2); C to 2 Rh; O to 2 Rh", "bonds_to_the_slab_Å": {"C1–Rh(s)": [2.16], "O5–Rh(s)": [2.06], "C6–Rh(s)": [2.04, 2.05], "O12–Rh(s)": [2.02], "O13–Rh(s)": [2.04, 2.1]}, "own_bonds_Å": {"C1–C4": 1.45, "C4–O5": 1.3, "C4–C6": 1.48, "C6–C7": 1.55, "C7–C8": 1.53, "C7–O12": 1.38, "C7–O13": 1.46}, "bader_charge_e": -1.36, "bader_charges_e": {"C1": -0.12, "C4": 0.71, "O5": -1.06, "C6": -0.22, "C7": 0.96, "C8": 0.03, "O12": -0.95, "O13": -0.89}, "work_function_eV": {"clean": 5.15, "with_it": 4.95}, "d_band_centre_of_the_bonded_atoms_when_clean_eV": -1.75, "largest_move_of_a_slab_atom_Å": 0.15, "wavenumbers_cm-1": "123 138 175 201 211 264 275 302 317 353 378 393 475 525 569 604 642 660 708 732 848 890 926 938 1002 1036 1085 1110 1215 1304 1336 1379 1420 1422 2953 2985 3027 3038 3071", "poses_and_their_eV_above_it_on_the_structures_mesh": [["C to 1 Rh; O to 1 Rh (×2); C to 2 Rh; O to 2 Rh", 0.0], ["C to 1 Rh; O to 1 Rh (×2); C to 2 Rh; O to 2 Rh", 0.11], ["C to 1 Rh; O to 1 Rh; C to 2 Rh; O to 2 Rh (×2)", 0.26], ["C to 1 Rh (×2); O to 1 Rh (×2); C to 2 Rh; O to 2 Rh", 0.44]], "structure_Å": "C1 0.00 0.00 1.47; H2 0.88 -0.46 1.94; H3 -0.31 0.96 1.90; C4 -1.08 -0.94 1.22; O5 -0.85 -2.20 1.42; C6 -2.40 -0.50 0.71; C7 -3.06 0.73 1.37; C8 -3.38 0.50 2.84; H9 -4.05 -0.37 2.95; H10 -2.45 0.30 3.40; H11 -3.86 1.39 3.25; O12 -2.25 1.85 1.24; O13 -4.32 1.04 0.70; Rh(s) 0.38 0.55 -0.58; Rh(s) -1.41 -3.64 0.05; Rh(s) -2.08 -0.25 -1.31; Rh(s) -3.55 -2.01 -0.02; Rh(s) -1.74 2.32 -0.65; Rh(s) -4.18 1.48 -1.34; Rh(s) -5.64 -0.36 0.01"}, "run_times": ["a search for a fragment's poses with the learned potential PET-MAD (85 atoms): 741 s on 16 vCPUs (Intel Xeon).", "relaxations with a learned potential, and not DFT (85 atoms): 48 s on one shared H100.", "rev-vdW-DF2 relaxation of a slab, 5 runs (72 to 85 atoms): 34 to 225 s each on 16 vCPUs (AMD EPYC, Intel Xeon).", "rev-vdW-DF2 single point on a slab, with a search for lower electronic states, 3 runs (72 to 85 atoms): 25 to 500 s each on 16 vCPUs (AMD EPYC).", "r²SCAN+rVV10 single point on a slab, with a search for lower electronic states, 2 runs (72 to 85 atoms): 122 to 210 s each on 16 vCPUs (AMD EPYC).", "optB88-vdW single point on a slab, with a search for lower electronic states, 2 runs (72 to 85 atoms): 38 to 77 s each on 16 vCPUs (AMD EPYC).", "RPBE single point on a slab, with a search for lower electronic states, 2 runs (72 to 85 atoms): 29 to 88 s each on 16 vCPUs (AMD EPYC, Intel Xeon).", "rev-vdW-DF2 force constants of an adsorbate by finite differences in the DFT code, 3 runs (85 atoms): 537 to 831 s each on 16 vCPUs (AMD EPYC, Intel Xeon)."]}